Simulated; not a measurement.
{"series": "Loss of X from B(NH2)2X as a radical, in the gas", "what_changes": "the ligand X", "about": "These values are gathered from the members' own records, and the series may have further members that aren't given here. A pair of members is compared in the methods that have both. The methods disagree on it if two put it in opposite orders, each by more than any stated margin, and it's otherwise too close to tell if one is within that margin. Signs are counted likewise. A percentage is null where the mean size is within the margin. Agreement between methods doesn't show that they're right.", "quantities": [{"quantity": "the reaction's enthalpy at 298 K, in kJ/mol", "methods_and_checks": ["Single points, in Gaussian bases, on PBE0-D3(BJ) structures, with shared vibrational and spin–orbit terms. CCSD(T) is in a triple-zeta basis, with MP2's correction to quadruple zeta. A member may never have been made. The check that follows covers only the members that are marked as within it. On 36 measured main-group bond enthalpies (nearly all to H, halogens or alkyls, and none of them to Ga or In), ωB97M-V is off by a mean of 10 kJ/mol (3.1%), and passes the marks that were set beforehand."], "members": [{"member": "BMe(NH2)2 (X = Me)", "ωB97M-V": 446.3, "PBE0-D3(BJ)": 425.4, "r²SCAN-D4": 403.6, "ωB97M(2)": 443.5, "CCSD(T)": 435.6}, {"member": "BCl(NH2)2 (X = Cl)", "ωB97M-V": 526.2, "PBE0-D3(BJ)": 509.2, "r²SCAN-D4": 503.4, "ωB97M(2)": 519.5, "CCSD(T)": 512.4}, {"member": "B(NH2)3 (X = NH2, amido)", "ωB97M-V": 527.4, "PBE0-D3(BJ)": 504.5, "r²SCAN-D4": 487.5, "ωB97M(2)": 524.6, "CCSD(T)": 516.0}, {"member": "B(NH2)2(NMe2) (X = NMe2, dimethylamido)", "ωB97M-V": 472.1, "PBE0-D3(BJ)": 447.2, "r²SCAN-D4": 427.3, "ωB97M(2)": 472.6, "CCSD(T)": 468.9}], "agreement": {"margin": 4.0, "all methods": {"on_each_member's_sign": {"agree": 4, "disagree": 0}, "on_each_pair's_order": {"agree": 5, "disagree": 1}}, "PBE0-D3(BJ) against ωB97M-V": {"on_each_member's_sign": {"agree": 4, "disagree": 0}, "on_each_pair's_order": {"agree": 5, "disagree": 0, "too_close_to_tell": 1}, "mean_difference": -21.4, "mean_absolute_difference_as_percent_of_the_mean_size": 4.3, "mean_absolute_difference_in_changes_between_members_as_percent_of_their_mean_size": 8.6}, "r²SCAN-D4 against ωB97M-V": {"on_each_member's_sign": {"agree": 4, "disagree": 0}, "on_each_pair's_order": {"agree": 5, "disagree": 0, "too_close_to_tell": 1}, "mean_difference": -37.6, "mean_absolute_difference_as_percent_of_the_mean_size": 7.6, "mean_absolute_difference_in_changes_between_members_as_percent_of_their_mean_size": 23.1}, "ωB97M(2) against ωB97M-V": {"on_each_member's_sign": {"agree": 4, "disagree": 0}, "on_each_pair's_order": {"agree": 5, "disagree": 0, "too_close_to_tell": 1}, "mean_difference": -2.95, "mean_absolute_difference_as_percent_of_the_mean_size": 0.6, "mean_absolute_difference_in_changes_between_members_as_percent_of_their_mean_size": 7.3}, "CCSD(T) against ωB97M-V": {"on_each_member's_sign": {"agree": 4, "disagree": 0}, "on_each_pair's_order": {"agree": 5, "disagree": 0, "too_close_to_tell": 1}, "mean_difference": -9.78, "mean_absolute_difference_as_percent_of_the_mean_size": 2.0, "mean_absolute_difference_in_changes_between_members_as_percent_of_their_mean_size": 10.9}}}, {"quantity": "the length of the bond that breaks, in Å", "methods_and_checks": ["Relaxed in PBE0-D3(BJ), in the DFT code. On 33 measured gas-phase bond lengths, PBE0-D3(BJ) is off by a mean of 0.009 Å (0.5%), and passes the marks that were set beforehand."], "members": [{"member": "BMe(NH2)2 (X = Me)", "PBE0-D3(BJ)": 1.581}, {"member": "BCl(NH2)2 (X = Cl)", "PBE0-D3(BJ)": 1.789}, {"member": "B(NH2)3 (X = NH2, amido)", "PBE0-D3(BJ)": 1.426}, {"member": "B(NH2)2(NMe2) (X = NMe2, dimethylamido)", "PBE0-D3(BJ)": 1.428}]}]}